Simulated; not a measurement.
{"material": "amorphous Si₉₂Mg₈ oxynitride with 17% N", "nominal_atomic_percent": {"Mg": 2.89, "N": 10.86, "O": 53.03, "Si": 33.22}, "how_its_cells_were_made": "The learned potential PET-MAD-S 1.6 cooled 6 melts of about 101 atoms (starting temperature 4100 to 4500 K) at 90 to 98 K/ps, with its pressure corrected to DFT's, to 45% of their starting temperature, and then to 300 K in a few ps. VASP, in r²SCAN+rVV10 without spin, then relaxed each glass's atoms and volume at 0 K. Springs kept the hot anions from pairing. So fast a quench leaves more disorder than a real glass has, and the composition may really crystallise or unmix.", "cells": 6, "density": {"method": "The volume that VASP's r²SCAN+rVV10 gave after the learned potential's quench.", "known_error": "It was 4% from the measured density (root mean square) in 45 oxide glasses and dense films.", "g_per_cm3": 2.47}, "thermal_conductivity": {"method": "Calculated by the harmonic theory of Allen and Feldman, in r²SCAN+rVV10 without spin, by our plane-wave PAW DFT code. That relaxed each cell's atoms again at its volume, to 0.003 eV/Å, and found its force constants by perturbation theory, at 500 eV and Γ. They were interpolated to 4×4×4 wavevectors, with the long-ranged forces of the Born charges. A mode's diffusivity sums its couplings to the others by the heat flux, and we gave that sum's delta function a Gaussian's standard deviation of 1.5 to 1.6 meV, which is four spacings of the lower half of the modes. The modes have Bose–Einstein statistics, and the structure is frozen at every temperature. Anharmonicity, the long free paths of sound waves, any electrons' heat and a film's interfaces are left out.", "known_error": "It usually reads low, and it failed its check on films. For about 55 bulk oxide glasses at room temperature, it gave a median 0.8 of the measured value, and 0.65 to 1.1 for eight in ten. About a quarter of those were measured as diffusivities, which we multiplied by our own heat capacities. For 19 oxide and nitride films the median was 0.8 too, but that range was 0.5 to 1.6, and it predicted the changes between one laboratory's films no better than assuming none. In–Zn and In–Ga–Zn oxides read 0.45 to 0.75, and no oxide of Hf or Zr could be checked. Other temperatures are nearly unchecked, and the cold values can be much lower still, as Si₃N₄'s was at 100 K.", "numerical_tests": "In tests on three to fourteen oxide cells each, other k-points, a higher cutoff or HSE06 moved the value at 300 K by under 2%. Twice the atoms moved Al₂O₃'s by 2%, and SiO₂'s by −1 ± 8%. VASP's force constants, with our own sum, agreed within 3% in two cells.", "at_300_k_w_per_m_k": 0.971, "its_standard_error_over_the_cells": 0.03, "by_cell_at_300_k_w_per_m_k": {"1": 1.07, "2": 0.957, "3": 0.951, "4": 0.944, "5": 0.891, "6": 1.02}, "thermal_diffusivity_at_300_k_mm2_per_s": 0.537, "by_temperature_w_per_m_k": {"100 K": 0.439, "150 K": 0.64, "200 K": 0.784, "250 K": 0.891, "300 K": 0.971, "400 K": 1.08, "500 K": 1.15, "600 K": 1.2}}, "minimum_thermal_conductivity": {"method": "Cahill and Pohl's formula, for comparison, with the speeds of sound from Voigt's averages of VASP's r²SCAN+rVV10 elastic constants. For those a learned potential proposed how the ions follow a strain.", "known_error": "For about 75 oxides and nitrides, the value at 300 K was a median 1.0 times the measured one, and 0.7 to 1.6 for eight in ten. Such cells' Young's moduli average about a fifth under the measured ones, so the speeds are probably a tenth low.", "longitudinal_and_transverse_speeds_km_per_s": [6.56, 3.91], "at_300_k_w_per_m_k": 1.2, "at_high_temperature_w_per_m_k": 1.4}, "thermodynamics": {"method": "Our harmonic sums over the same r²SCAN+rVV10 modes of our DFT code, at constant volume.", "known_error": "They weren't checked against measurements. They leave out anharmonicity, expansion, the glass transition and the configurational entropy.", "heat_capacity_j_per_g_k": {"100 K": 0.239, "150 K": 0.392, "200 K": 0.525, "250 K": 0.638, "300 K": 0.733, "400 K": 0.877, "500 K": 0.975, "600 K": 1.04}, "vibrational_entropy_at_300_k_j_per_k_and_mole_of_atoms": 13.1, "zero_point_energy_mev_per_atom": 104.0}, "vibrations": {"method": "Our sums over the same harmonic r²SCAN+rVV10 modes and Allen–Feldman diffusivities of our DFT code, with the cells pooled. A participation ratio is 1 where all atoms share a mode's energy equally.", "known_error": "They weren't checked against measurements. In four cells of various glasses, VASP's wavenumbers agreed within about 5 cm⁻¹ (root mean square). So small a cell describes the lowest band poorly, and overstates a localised mode's participation ratio.", "columns": ["per cent of the modes", "their mean diffusivity in mm²/s", "per cent of the conductivity at 300 K", "their mean participation ratio at Γ", "per cent of the infrared intensity at Γ, by the Born charges of every cell"], "by_wavenumber_per_cm": {"0 to 100": [4.1, 1.026, 13.1, 0.45, 0.1], "100 to 200": [11.1, 0.777, 26.2, 0.46, 0.7], "200 to 300": [12.1, 0.638, 21.6, 0.47, 1.4], "300 to 400": [13.2, 0.509, 16.9, 0.5, 3.9], "400 to 500": [11.9, 0.377, 9.9, 0.46, 9.0], "500 to 600": [6.5, 0.309, 3.7, 0.39, 4.4], "600 to 700": [5.8, 0.326, 2.8, 0.35, 3.6], "700 to 800": [7.6, 0.286, 2.6, 0.32, 7.7], "800 to 900": [6.9, 0.188, 1.2, 0.23, 11.6], "900 to 1000": [5.2, 0.129, 0.5, 0.12, 17.5], "1000 to 1100": [7.6, 0.202, 0.8, 0.2, 27.1], "1100 to 1200": [6.0, 0.279, 0.7, 0.19, 10.6], "1200 to 1300": [2.0, 0.185, 0.1, 0.08, 2.7]}}, "dielectric_response": {"method": "Perturbation theory in r²SCAN+rVV10 by our DFT code, on a shifted 2×2×2 mesh, with the ions' part from the harmonic modes at Γ. One soft mode can dominate that part in a cell, so these are medians over every cell.", "known_error": "These weren't themselves checked against measurements. In 356 oxide cells both constants were a median 2% above those of a method in VASP, whose static constant erred by about 25% against measured oxides. That one was 1.6 to 1.8 times too high for five of nine films with much La or Zr, and only 0.4 to 0.6 of the four highest measured constants, those of Nb₂O₅, SrTa₂O₆, LaLuO₃ and a bismuth borate.", "electronic_dielectric_constant": 2.49, "static_dielectric_constant": 4.91, "mean_born_charges_e": {"Mg": 1.99, "N": -1.99, "O": -1.69, "Si": 3.16}}, "run_times": ["r²SCAN+rVV10 relaxation, perturbation theory with a field and Allen–Feldman sums in our DFT code, 6 runs (97 to 105 atoms): 358 to 543 s each on 16 vCPUs (AMD EPYC)."]}